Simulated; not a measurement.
{"step": "Si–H + H in a bond of the channel → bare Si + H₂, in a cell of charge +1", "site": "a dangling bond on Si, backed by two Si and one Ge (a model of the Pb1 centre)", "place": "1.0 Å into the Si₀.₅Ge₀.₅ from interface 1, strained Si₀.₅Ge₀.₅(001) under SiO₂", "stack": "SiO₂ on strained Si₀.₅Ge₀.₅(001)", "series": ["H that takes the H off one passivated site (at H109, a dangling bond on Si, backed by two Si and one Ge (a model of the Pb1 centre)) in a stack of SiO₂ on strained Si₀.₅Ge₀.₅(001), by that H", "the step X–H + H in a bond of the channel → bare X + H₂, in a cell of charge +1 (X is the site's own atom), at the dangling bonds in a stack of SiO₂ on strained Si₀.₅Ge₀.₅(001)", "X–H + H in a bond of the channel → bare X + H₂, in a cell of charge +1 (X is the site's own atom), at the dangling bond that H109 leaves in a stack of SiO₂ on Si(001) (model 3), and in stacks of the same bonding, by the channel's share of Ge"], "model": "The clean cell has 208 atoms and is 10.9 × 10.9 Å in the plane. It repeats 18 Å of Si₀.₅Ge₀.₅ and 12 Å of amorphous SiO₂, with no vacuum. In the plane the Si₀.₅Ge₀.₅ has r²SCAN's lattice constant of Si (a = 5.444 Å). The alloy is ordered, but its atoms that bond to the film's anions are all Si, and so are those that bear H. Its band edges are those of a 16-atom cell, which in r²SCAN lay within 0.06 eV (about 10% of the gap) of the mean of six random 64-atom ones. The film is one small, fully bonded network of about 2.2 g/cm³, which stands in for the glass. The channel's atoms with one, two and three bonds to O number 2, 5 and 2 at interface 1, and 2, 5 and 0 at interface 2. The cell has the bonds of a model of SiO₂ on Si(001). That is one of 48 networks that were annealed by switching bonds under a model of springs, with six H atoms on chosen sorts of site. The learned potential PET-MAD relaxed the lowest, and r²SCAN chose among eight for a low energy, a clean gap, a small field in the channel and a usual density. The cell was aged until 47 anneals and pushes with PET-MAD proposed nothing that r²SCAN put 0.01 eV lower. r²SCAN then relaxed its atoms and its period. A real interface has many local structures, and this is only one. The disorder of so small a cell leaves a built-in field of about 0.5 V/nm in the film, in HSE06, which shifts its levels with depth.", "method": "Plane-wave PAW DFT in our DFT code, with waves that fade out about a cutoff of 510 eV and end at 561, the one k-point (¼, ¼, ¼) and 0.01 eV of Gaussian smearing. A model of springs sketched routes for this step, with its possible partners and the sides from which they meet. A learned potential followed those, and proposed 4 routes. The meta-GGA r²SCAN took a single point at each one's top, and relaxed the ends of each, with all atoms free in a fixed lattice. It ran a climbing-image nudged elastic band of five inner images on 3 of them, and the one with about the lowest top is given, with a preference for the named bonds and for low ends. The screened hybrid HSE06 then relaxed that route's ends and band again. The values in the double range-separated hybrid HISS are single points on HSE06's structures. A charge's periodic images are removed by this study's own solution of Komsa and Pasquarello's model for layered dielectrics. A band edge is the bulk's in the same functional, lined up by the potential in its layer. Every functional's start, top and end were solved with a search for lower electronic states. This is one step at one site of one model, and another mechanism can be lower. The energies have no vibrations, tunnelling or temperature.", "known_errors": "Against 10 measured activation energies of H₂'s reaction with dangling bonds and of the H's loss, with zero-point terms, HSE06 was 0.35 eV off on average (16% of their size). That missed our marks, but beat predicting no change between like cases. The others' mean misses were: HISS 0.36 eV (17%), r²SCAN 0.39 eV (18%). At the Si and Ge of a channel, its barriers counted from H₂ in the gas were on average 0.33 eV too low (21%), and its energies to free an H atom 0.48 eV too high (18%). Some of the measured barriers count from H₂ dissolved in the oxide, which could move that first error by 0.1 eV (6%) either way. Those are all in Si, SiGe, SiC or SiO₂, and no other material's, passivant's or step's energy was checked. This stack's HSE06 barrier for electrons from Si₀.₅Ge₀.₅ into amorphous SiO₂, as a mean over its interfaces, is 0.70 eV (23%) under one laboratory's measurement. In 162 cases drawn at random, a wider search from another seed found a top over 0.1 eV lower in r²SCAN for 11, by up to 1.05 eV (65% of its barrier). In 124 cases, VASP's r²SCAN barrier on the same structures differed by 0.01 eV on average (0.9%). A site alone was relaxed once from the clean stack's structure, with no search for lower forms. ", "notes": ["In r²SCAN another route's start, with the reactants placed otherwise, lies 0.75 eV under this one's, so the barrier from there is that much higher.", "In r²SCAN the end has a hole in the stack's own bands, or on atoms further from the site. Its energy then may depend on this thin cell, so no barrier or reaction energy uses it."], "conventions": "The reaction energy is the end's less the start's. Each is this route's own local minimum, with the reactants or the products side by side, and their lowest form can lie well under it. Atoms keep their numbers in the clean stack, but for added ones and the site's own H, which follow those, and z runs across the layers. Each near atom is given in one periodic image, so a bond may cross the cell's edge. An IAO charge is an atom's charge in our DFT code's intrinsic atomic orbitals. This thin cell's gap is wider than the bulk's, so it can hold a carrier on atoms that it would leave in a thick layer.", "bonds_in_HSE06": {"broken": ["Ge91–H210", "Si102–H209", "Si102–H210"], "formed": ["Ge91–Si102", "H209–H210"]}, "barrier_eV": {"HSE06": 0.67, "HISS": 0.79, "r²SCAN": 0.68}, "reverse_barrier_eV": {"HSE06": 0.7, "HISS": 0.7}, "reaction_energy_eV": {"HSE06": -0.03, "HISS": 0.09}, "eV over the neutral dangling bond alone, H₂ in the gas and a hole at the valence edge of Si₀.₅Ge₀.₅": {"start": {"HSE06": 0.36, "HISS": 0.17, "r²SCAN": 0.59}, "top": {"HSE06": 1.03, "HISS": 0.96, "r²SCAN": 1.26}, "end": {"HSE06": 0.33, "HISS": 0.26}}, "agreement_of_the_functionals": {"spread_of_the_barrier": "0.12 eV, or 18% of HSE06's barrier", "all_give_the_reaction_energy_one_sign": false}, "paths": {"HSE06": {"distance_along_it_angstrom": [0.0, 1.05, 3.11, 4.27, 6.89, 8.44, 10.03], "uncorrected_energy_eV": [0.0, 0.66, 0.2, 0.26, 0.09, 0.04, 0.02], "lengths_angstrom": {"Ge91–Si102": [3.0, 2.49, 2.32, 2.31, 2.31, 2.31, 2.31], "Ge91–H210": [1.71, 2.02, 3.58, 3.91, 5.75, 6.87, 7.26], "Si99–H210": [3.03, 3.09, 3.88, 4.08, 5.44, 6.6, 6.63], "Si102–H209": [1.47, 1.57, 2.53, 3.42, 4.96, 5.61, 6.62], "Si102–H210": [1.58, 1.6, 2.58, 2.95, 4.97, 5.87, 6.53], "H209–H210": [2.19, 1.15, 0.75, 0.74, 0.74, 0.74, 0.74]}}, "r²SCAN": {"distance_along_it_angstrom": [0.0, 1.11, 3.15, 5.06, 7.88, 9.71, 11.41], "uncorrected_energy_eV": [0.0, 0.66, 0.19, 0.13, 0.06, -0.05, -0.08], "lengths_angstrom": {"Ge91–Si102": [3.03, 2.48, 2.32, 2.31, 2.31, 2.32, 2.32], "Ge91–H210": [1.71, 2.05, 3.62, 3.67, 5.4, 6.74, 7.13], "Si99–H210": [3.05, 3.1, 3.98, 3.78, 5.51, 6.55, 6.52], "Si102–H209": [1.48, 1.57, 2.5, 3.12, 4.27, 5.3, 6.37], "Si102–H210": [1.59, 1.61, 2.53, 2.77, 4.12, 5.51, 6.24], "H209–H210": [2.23, 1.14, 0.75, 0.74, 0.74, 0.74, 0.74]}}}, "hydrogen's_vibrations_in_r²SCAN": {"moving_atoms_with_all_others_held": ["H209", "H210"], "harmonic_modes_per_cm": {"start": [413, 545, 678, 1001, 1784, 2239], "top": ["1029i", 483, 634, 811, 1694, 1910], "end": [89, 142, 186, 229, 320, 4401]}, "zero_point_energy_to_add_eV": {"barrier": {"H": -0.07, "D": -0.05}, "reverse_barrier": {"H": 0.01, "D": 0.007}, "reaction_energy": {"H": -0.08, "D": -0.057}}}, "rates": {"about": "Estimates as (kT/h) exp(−barrier/kT), with any zero-point term above, and with no entropy or tunnelling. They are for atoms that already lie as at that end, so the supply of a reactant isn't in them. A barrier under 0.15 eV has none, nor has a path with no top between its ends, or an end that is held or that lies over a dip. The isotope ratio is from the harmonic partition functions of the modes above. An error of 0.1 eV is a factor of 18 at 125 °C, and of 6 at 400 °C.", "forward at 125 °C": {"log10_per_second": {"HSE06": 5.3, "HISS": 3.8, "r²SCAN": 5.2}, "spread_in_decades": 1.5, "rate_over_that_with_D_for_every_moving_H": 2.0}, "forward at 400 °C": {"log10_per_second": {"HSE06": 8.7, "HISS": 7.8, "r²SCAN": 8.6}, "spread_in_decades": 0.9, "rate_over_that_with_D_for_every_moving_H": 1.7}, "reverse at 125 °C": {"log10_per_second": {"HSE06": 3.9, "HISS": 3.9}, "spread_in_decades": 0.0, "rate_over_that_with_D_for_every_moving_H": 2.3}, "reverse at 400 °C": {"log10_per_second": {"HSE06": 7.8, "HISS": 7.8}, "spread_in_decades": 0.0, "rate_over_that_with_D_for_every_moving_H": 2.1}}, "electrons_in_HSE06": {"gap of Si₀.₅Ge₀.₅, eV": 0.74, "start": {"iao_charges": {"H209": -0.04, "H210": -0.06, "Si102": 0.17, "Ge91": 0.05, "Si99": 1.13}, "localised orbitals over the valence edge of Si₀.₅Ge₀.₅": [{"eV": 0.86, "spin": "both", "filling": 0.0, "largest_shares": {"Ge91": 0.13, "Si102": 0.07, "H210": 0.06, "Ge75": 0.03}}]}, "top": {"iao_charges": {"H209": 0.03, "H210": 0.15, "Si102": 0.07, "Ge91": -0.15, "Si99": 1.12}}, "end": {"iao_charges": {"H209": 0.01, "H210": -0.01, "Si102": 0.15, "Ge91": -0.16, "Si99": 1.14}, "localised orbitals over the valence edge of Si₀.₅Ge₀.₅": [{"eV": 0.0, "spin": "both", "filling": 0.0, "largest_shares": {"Si102": 0.42}}]}}, "ends_in_HSE06": {"start": [{"atom": "H209", "bonds_angstrom": {"Si102": 1.475}}, {"atom": "H210", "bonds_angstrom": {"Si102": 1.582, "Ge91": 1.71}, "bond_angles_degrees": [131.0]}, {"atom": "Si102", "bonds_angstrom": {"H209": 1.475, "H210": 1.582, "Si94": 2.315, "Si97": 2.326}, "bond_angles_degrees": [91.5, 102.2, 113.3, 114.0, 116.4, 116.4]}, {"atom": "Ge91", "bonds_angstrom": {"H210": 1.71, "Si81": 2.365, "Si99": 2.387, "Ge88": 2.425}, "bond_angles_degrees": [93.8, 102.0, 108.5, 111.5, 115.7, 122.4]}, {"atom": "Si99", "bonds_angstrom": {"O190": 1.613, "O208": 1.627, "Si92": 2.33, "Ge91": 2.387}, "bond_angles_degrees": [99.1, 108.4, 109.1, 109.5, 111.9, 118.4]}], "end": [{"atom": "H209", "bonds_angstrom": {"H210": 0.744}}, {"atom": "H210", "bonds_angstrom": {"H209": 0.744}}, {"atom": "Si102", "bonds_angstrom": {"Si94": 2.27, "Ge91": 2.309, "Si97": 2.355}, "bond_angles_degrees": [113.8, 115.8, 123.6]}, {"atom": "Ge91", "bonds_angstrom": {"Si102": 2.309, "Si99": 2.401, "Si81": 2.427, "Ge88": 2.429}, "bond_angles_degrees": [85.1, 102.2, 109.9, 112.3, 119.9, 120.0]}, {"atom": "Si99", "bonds_angstrom": {"O190": 1.616, "O208": 1.629, "Si92": 2.341, "Ge91": 2.401}, "bond_angles_degrees": [103.9, 107.3, 107.5, 108.7, 114.3, 115.3]}]}, "near_atoms_in_HSE06_angstrom": {"start": {"H210": [0.13, 0.04, -0.57], "H209": [-0.74, -1.17, 1.03], "Si102": [-0.29, -1.47, -0.34], "Ge91": [1.04, 0.77, -1.82], "O191": [-0.63, 1.55, 1.72], "Si99": [2.56, 1.83, -0.32], "O190": [1.75, 2.37, 0.97], "O152": [-2.7, -0.34, 1.68], "Si125": [-2.21, 1.19, 1.95], "Si97": [1.51, -2.9, 0.03], "Si131": [0.39, 2.83, 1.72], "Si94": [-1.91, -2.21, -1.82], "Ge88": [-0.67, 2.0, -3.03], "O108": [2.95, -2.18, -0.01], "O208": [3.73, 0.81, 0.18], "Si81": [2.23, -0.83, -3.09], "O197": [1.03, -3.68, 1.35], "O177": [1.36, -2.24, 3.44], "Si123": [-3.92, -1.43, 1.66], "O107": [1.76, -3.99, -1.14], "O171": [-3.42, -2.8, 0.97], "Si138": [0.73, -3.62, 2.94], "O166": [2.27, 0.12, 4.2], "Si98": [4.89, -0.23, -0.37], "O173": [-0.86, -3.67, 3.29], "Si92": [3.5, 3.38, -1.77], "Si124": [2.46, -1.5, 4.36], "Si137": [-3.19, 1.27, 4.97], "O193": [-3.23, -0.29, 5.42], "O114": [2.2, -2.03, 5.85], "O147": [2.01, 1.83, 6.23], "O153": [-2.5, 2.12, 6.16], "O194": [-1.5, 0.98, 8.32]}, "top, those over 0.1 Å from the start": {"H210": [0.0, 0.0, 0.0], "H209": [-0.54, -0.79, 0.65], "Si102": [-0.15, -1.42, -0.73], "Ge91": [0.93, 0.61, -1.69], "O152": [-2.61, -0.4, 1.65], "O197": [0.95, -3.57, 1.35]}, "end, those over 0.1 Å from the start": {"H210": [-0.06, -0.08, 5.48], "H209": [-0.58, -0.59, 5.62], "Si102": [-0.09, -1.32, -0.94], "Ge91": [0.88, 0.64, -1.68], "O152": [-2.54, -0.47, 1.56], "Si125": [-2.15, 1.1, 1.87], "Si97": [1.44, -2.85, -0.03], "O197": [0.84, -3.49, 1.3], "Si123": [-3.83, -1.47, 1.6], "O114": [2.34, -2.07, 5.8], "O153": [-2.42, 2.11, 6.07]}}, "other_routes_in_r²SCAN": ["Its top lies 0.05 eV over the given one's.", "Its top lies 0.17 eV over the given one's."], "run_times": ["r²SCAN relaxation in our DFT code (208 atoms): 57 s on 16 vCPUs (AMD EPYC).", "r²SCAN single point with a search for lower states in our DFT code, 5 runs (207 to 209 atoms): 113 to 386 s each on 16 vCPUs (AMD EPYC, AMD EPYC 9755, Intel Xeon).", "sketches of the reaction's routes from a model of springs: 5 s on 2 vCPUs (AMD EPYC).", "searches for saddles and their ends with a learned potential, and not DFT (209 atoms): 50 s on one shared H100.", "r²SCAN single point in our DFT code, 4 runs (209 atoms): 69 to 96 s each on 16 vCPUs (AMD EPYC 9755, Intel Xeon 6975P-C).", "r²SCAN relaxation of a reaction's end in our DFT code, 9 runs (207 to 209 atoms): 104 to 619 s each on 16 vCPUs (AMD EPYC, Intel Xeon).", "r²SCAN elastic band in our DFT code, 3 runs (209 atoms): 1,030 to 1,981 s each on 16 vCPUs (AMD EPYC, AMD EPYC 9755, Intel Xeon).", "HSE06 relaxation in our DFT code (208 atoms): 292 s on 16 vCPUs (AMD EPYC).", "HSE06 single point with a search for lower states in our DFT code, 2 runs (207 to 208 atoms): 31 to 32 s each on one H200.", "HSE06 relaxation of a reaction's end in our DFT code, 2 runs (209 atoms): 378 to 389 s each on 16 vCPUs (AMD EPYC, Intel Xeon).", "HSE06 elastic band in our DFT code (209 atoms): 2,644 s on 32 vCPUs (Intel Xeon).", "HSE06 single point with a search for lower states in our DFT code, 3 runs (209 atoms): 34 to 35 s each on one H100.", "HSE06 relaxation of a reaction's end in our DFT code (207 atoms): 21 s on one H200.", "HISS single point with a search for lower states in our DFT code, 4 runs (208 to 209 atoms): 49 to 64 s each on one H100.", "HISS single point with a search for lower states in our DFT code (207 atoms): 46 s on one H200.", "r²SCAN displacements of hydrogen in our DFT code, 3 runs (209 atoms): 319 to 410 s each on 16 vCPUs (AMD EPYC, Intel Xeon)."]}